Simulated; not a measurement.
{"material": "monolayer InSe on ZrSiTe", "family": "contacts to monolayer semiconductors", "design": {"channel": "InSe", "contact": "ZrSiTe", "face": null}, "system": "monolayer InSe on ZrSiTe", "channel": "InSe", "contact": "ZrSiTe", "contact_structure": "ZrSiS type", "contact_face": "(001)", "method": "One unstrained sheet on a slab of the contact, relaxed in r²SCAN+rVV10 by our DFT code, with 0.1 eV of Gaussian smearing, from a structure that the learned potential PET-MAD had chosen and relaxed. The free sheet's HSE06 band edges, with spin–orbit shifts from r²SCAN in VASP, are placed by the electrostatic potential at the sheet's innermost atoms. The values are the cells' weighted mean.", "check_against_measurements": {"summary": "Against published spectra of 18 monolayers on clean conductors (such as those of Bruix et al.), hole barriers were 0.20 eV off (root mean square, and 0.64 at worst), and the change from one channel to another 0.13 eV off, while three monolayer transistors' electron barriers (Xing et al. and Liu et al.) were 0.16 to 0.63 eV under the calculated ones. The change from one contact to another is much less sure: in those spectra it was 0.23 eV off, no better than predicting no change (0.20), and in devices, mostly of thicker flakes that were calculated as one sheet, it was 0.34 eV off against 0.42, a gain that rests on one laboratory's series, with only 5 of 14 large calculated changes measured at half their size or more. One more measured contact gave no result, as its relaxation didn't settle. A later comparison, with one spectrum each of MoSSe, WSSe, PtTe₂, phosphorene, arsenene and PbI₂ (such as that of Sakano et al.), was worse: their hole barriers were 0.38 eV off (0.73 for phosphorene), and a change of channel 0.41 eV, against 0.73 for predicting none. Beyond those, only the dichalcogenides of Mo and W, PtSe₂, InSe and GaSe were compared. The other properties, the metallic compounds and most of the other contacts weren't.", "properties": {"electron barrier": {"bar": "missed, with an error of 0.23 eV in a change of contact in spectra, against 0.20 for predicting no change, though it met the bar in devices and, over all the spectra, for a change of channel", "least_change_taken_as_resolved": "0.45 eV"}, "hole barrier": {"bar": "missed, with an error of 0.23 eV in a change of contact in spectra, against 0.20 for predicting no change, though it met the bar in devices and, over all the spectra, for a change of channel", "least_change_taken_as_resolved": "0.45 eV"}}, "failed": {"a barrier's change between two contacts, against spectra": "an error in a change of 0.23 eV, against a bar of 0.40 and 0.20 for predicting no change, though it beat that against devices"}}, "limits": "This is an ideal, clean and static contact to an undoped sheet, unlike a metal that is evaporated straight onto one. The free sheet's edges are moved rigidly, which leaves out the contact's screening of the gap and the mixing of their states. Barriers read from transistors can be far lower. Only pure Fe, Co and Ni have spin, and no charge density wave is looked for, though a contact's free top layer can relax into one. The sheet can shift one thin slab's work function by up to about 0.3 eV.", "definitions": "The electron barrier is the sheet's conduction edge less the Fermi level, and the hole barrier the Fermi level less its valence edge. The spacing is between the two facing planes of atoms. The work of separation parts the two without letting either relax.", "free_sheet": {"structure": "GaSe type", "lattice_A": [4.007, 4.007], "ionisation_energy_eV": 6.473, "electron_affinity_eV": 4.061}, "values": {"electron_barrier_eV": 0.855, "hole_barrier_eV": 1.557, "work_function_of_slab_underside_eV": 4.917, "vacuum_level_change_on_adding_sheet_eV": 0.006, "rigid_work_of_separation_J_per_m2": 0.236, "spacing_between_outer_planes_A": 3.558}, "cells": [{"contact_thickness": "1 layer", "contact_strains": [0.0316, -0.0073], "area_A2": 208.59, "weight": 0.646, "values": {"electron_barrier_eV": 0.892, "hole_barrier_eV": 1.52, "work_function_of_slab_underside_eV": 4.95, "vacuum_level_change_on_adding_sheet_eV": 0.011, "rigid_work_of_separation_J_per_m2": 0.233, "spacing_between_outer_planes_A": 3.563}, "largest_force_eV_per_A": 0.007, "structure_from_learned_potential": {"cell_A": [[-12.021, 0.0, 0.0], [6.011, -17.351, 0.0], [0.0, 0.0, 29.932]], "symbols": ["In", "In", "Se", "Se", "In", "In", "Se", "Se", "In", "In", "Se", "Se", "In", "In", "Se", "Se", "In", "In", "Se", "Se", "In", "In", "Se", "Se", "In", "In", "Se", "Se", "In", "In", "Se", "Se", "In", "In", "Se", "Se", "In", "In", "Se", "Se", "In", "In", "Se", "Se", "In", "In", "Se", "Se", "In", "In", "Se", "Se", "In", "In", "Se", "Se", "In", "In", "Se", "Se", "Te", "Te", "Te", "Te", "Te", "Te", "Te", "Te", "Te", "Te", "Te", "Te", "Te", "Te", "Te", "Zr", "Zr", "Zr", "Zr", "Zr", "Zr", "Zr", "Zr", "Zr", "Zr", "Zr", "Zr", "Zr", "Zr", "Zr", "Si", "Si", "Si", "Si", "Si", "Si", "Si", "Si", "Si", "Si", "Si", "Si", "Si", "Si", "Si", "Si", "Si", "Si", "Si", "Si", "Si", "Si", "Si", "Si", "Si", "Si", "Si", "Si", "Si", "Si", "Zr", "Zr", "Zr", "Zr", "Zr", "Zr", "Zr", "Zr", "Zr", "Zr", "Zr", "Zr", "Zr", "Zr", "Zr", "Te", "Te", "Te", "Te", "Te", "Te", "Te", "Te", "Te", "Te", "Te", "Te", "Te", "Te", "Te"], "positions_A": [[-8.315, -25.156, 21.672], [-8.286, -25.169, 18.885], [-8.324, -22.828, 22.932], [-8.341, -22.872, 17.582], [-10.336, -21.68, 21.653], [-10.334, -21.694, 18.864], [-10.335, -19.343, 22.891], [-10.37, -19.404, 17.55], [-12.35, -18.2, 21.61], [-12.366, -18.219, 18.818], [-12.334, -15.876, 22.868], [-12.347, -15.921, 17.504], [-14.347, -14.736, 21.582], [-14.349, -14.756, 18.783], [-14.335, -12.43, 22.882], [-14.301, -12.422, 17.534], [-4.321, -25.146, 21.634], [-4.299, -25.142, 18.836], [-4.344, -22.83, 22.921], [-4.331, -22.83, 17.551], [-6.337, -21.668, 21.615], [-6.339, -21.668, 18.815], [-6.343, -19.347, 22.885], [-6.361, -19.38, 17.481], [-8.337, -18.201, 21.572], [-8.351, -18.206, 18.769], [-8.328, -15.885, 22.85], [-8.338, -15.909, 17.449], [-10.331, -14.735, 21.559], [-10.327, -14.75, 18.753], [-10.311, -12.44, 22.88], [-10.303, -12.427, 17.479], [-12.318, -11.275, 21.616], [-12.286, -11.292, 18.819], [-12.316, -8.974, 22.93], [-12.307, -8.963, 17.567], [-0.315, -25.145, 21.638], [-0.299, -25.147, 18.844], [-0.33, -22.829, 22.928], [-0.338, -22.817, 17.598], [-2.339, -21.665, 21.652], [-2.352, -21.666, 18.862], [-2.348, -19.332, 22.896], [-2.362, -19.368, 17.549], [-4.35, -18.192, 21.578], [-4.379, -18.191, 18.777], [-4.343, -15.876, 22.858], [-4.334, -15.885, 17.47], [-6.336, -14.727, 21.545], [-6.344, -14.725, 18.736], [-6.33, -12.431, 22.864], [-6.293, -12.39, 17.479], [-8.328, -11.264, 21.579], [-8.308, -11.263, 18.773], [-8.329, -8.967, 22.905], [-8.306, -8.923, 17.532], [-4.317, -11.265, 21.606], [-4.296, -11.276, 18.81], [-4.326, -8.964, 22.922], [-4.282, -8.932, 17.583], [-7.196, -2.32, 13.95], [-3.596, -1.152, 13.946], [0.005, -0.001, 13.968], [-6.003, -5.795, 13.927], [-2.404, -4.617, 13.944], [1.208, -3.473, 13.971], [-4.82, -9.262, 13.93], [-1.212, -8.092, 13.955], [2.406, -6.95, 13.967], [-3.618, -12.728, 13.955], [-0.009, -11.567, 13.968], [3.602, -10.424, 13.958], [-2.4, -16.2, 13.968], [1.205, -15.038, 13.964], [4.805, -13.888, 13.962], [-4.803, -3.473, 12.589], [-1.194, -2.314, 12.598], [-9.613, -1.161, 12.601], [-3.603, -6.943, 12.592], [0.003, -5.786, 12.6], [-8.414, -4.632, 12.601], [-2.406, -10.415, 12.599], [1.2, -9.259, 12.6], [-7.219, -8.106, 12.592], [-1.203, -13.885, 12.603], [2.4, -12.73, 12.599], [-6.017, -11.576, 12.594], [0.004, -17.354, 12.598], [3.61, -16.197, 12.596], [-4.808, -15.043, 12.6], [-5.41, -1.736, 10.475], [-1.802, -0.58, 10.476], [-4.208, -16.776, 10.478], [-4.208, -5.208, 10.473], [-0.6, -4.05, 10.477], [-9.017, -2.894, 10.478], [-3.007, -8.679, 10.475], [0.599, -7.521, 10.478], [-7.818, -6.364, 10.476], [-1.806, -12.148, 10.478], [1.799, -10.992, 10.477], [-6.617, -9.836, 10.474], [-0.603, -15.618, 10.478], [3.003, -14.461, 10.476], [-5.412, -13.307, 10.476], [-6.612, -4.049, 10.486], [-3.002, -2.89, 10.485], [0.604, -1.735, 10.488], [-5.411, -7.52, 10.484], [-1.801, -6.361, 10.486], [1.804, -5.206, 10.488], [-4.209, -10.99, 10.486], [-0.602, -9.833, 10.488], [3.002, -8.677, 10.486], [-3.006, -14.46, 10.489], [0.599, -13.303, 10.489], [4.204, -12.148, 10.486], [-7.813, -0.578, 10.488], [1.804, -16.772, 10.487], [5.411, -15.616, 10.487], [-7.213, -2.314, 8.367], [-3.606, -1.157, 8.367], [0.0, 0.0, 8.367], [-6.011, -5.784, 8.367], [-2.404, -4.627, 8.367], [1.202, -3.47, 8.367], [-4.809, -9.254, 8.367], [-1.202, -8.097, 8.367], [2.404, -6.941, 8.367], [-3.606, -12.724, 8.367], [0.0, -11.568, 8.367], [3.606, -10.411, 8.367], [-2.404, -16.195, 8.367], [1.202, -15.038, 8.367], [4.809, -13.881, 8.367], [-4.809, -3.47, 7.0], [-1.202, -2.314, 7.0], [-9.617, -1.157, 7.0], [-3.606, -6.941, 7.0], [0.0, -5.784, 7.0], [-8.415, -4.627, 7.0], [-2.404, -10.411, 7.0], [1.202, -9.254, 7.0], [-7.213, -8.097, 7.0], [-1.202, -13.881, 7.0], [2.404, -12.724, 7.0], [-6.011, -11.568, 7.0], [0.0, -17.351, 7.0], [3.606, -16.195, 7.0], [-4.809, -15.038, 7.0]]}, "structure_after_dft": {"cell_A": [[-12.021, 0.0, 0.0], [6.011, -17.351, 0.0], [0.0, 0.0, 29.932]], "symbols": ["In", "In", "Se", "Se", "In", "In", "Se", "Se", "In", "In", "Se", "Se", "In", "In", "Se", "Se", "In", "In", "Se", "Se", "In", "In", "Se", "Se", "In", "In", "Se", "Se", "In", "In", "Se", "Se", "In", "In", "Se", "Se", "In", "In", "Se", "Se", "In", "In", "Se", "Se", "In", "In", "Se", "Se", "In", "In", "Se", "Se", "In", "In", "Se", "Se", "In", "In", "Se", "Se", "Te", "Te", "Te", "Te", "Te", "Te", "Te", "Te", "Te", "Te", "Te", "Te", "Te", "Te", "Te", "Zr", "Zr", "Zr", "Zr", "Zr", "Zr", "Zr", "Zr", "Zr", "Zr", "Zr", "Zr", "Zr", "Zr", "Zr", "Si", "Si", "Si", "Si", "Si", "Si", "Si", "Si", "Si", "Si", "Si", "Si", "Si", "Si", "Si", "Si", "Si", "Si", "Si", "Si", "Si", "Si", "Si", "Si", "Si", "Si", "Si", "Si", "Si", "Si", "Zr", "Zr", "Zr", "Zr", "Zr", "Zr", "Zr", "Zr", "Zr", "Zr", "Zr", "Zr", "Zr", "Zr", "Zr", "Te", "Te", "Te", "Te", "Te", "Te", "Te", "Te", "Te", "Te", "Te", "Te", "Te", "Te", "Te"], "positions_A": [[-8.306, -25.157, 21.658], [-8.284, -25.162, 18.881], [-8.324, -22.832, 22.916], [-8.34, -22.864, 17.593], [-10.336, -21.682, 21.646], [-10.336, -21.691, 18.87], [-10.342, -19.337, 22.858], [-10.371, -19.413, 17.536], [-12.354, -18.207, 21.572], [-12.367, -18.218, 18.789], [-12.334, -15.878, 22.813], [-12.345, -15.919, 17.481], [-14.344, -14.736, 21.536], [-14.345, -14.744, 18.749], [-14.323, -12.437, 22.84], [-14.3, -12.406, 17.516], [-4.312, -25.145, 21.623], [-4.298, -25.136, 18.837], [-4.338, -22.832, 22.904], [-4.337, -22.828, 17.554], [-6.335, -21.673, 21.614], [-6.337, -21.67, 18.829], [-6.348, -19.34, 22.851], [-6.36, -19.389, 17.488], [-8.345, -18.205, 21.542], [-8.356, -18.209, 18.752], [-8.329, -15.885, 22.8], [-8.336, -15.912, 17.434], [-10.33, -14.738, 21.517], [-10.327, -14.746, 18.726], [-10.305, -12.446, 22.831], [-10.3, -12.418, 17.471], [-12.311, -11.274, 21.584], [-12.287, -11.28, 18.801], [-12.308, -8.98, 22.902], [-12.304, -8.951, 17.562], [-0.309, -25.147, 21.645], [-0.302, -25.142, 18.866], [-0.333, -22.825, 22.91], [-0.336, -22.823, 17.61], [-2.34, -21.667, 21.632], [-2.354, -21.663, 18.851], [-2.35, -19.329, 22.858], [-2.365, -19.371, 17.532], [-4.353, -18.193, 21.554], [-4.374, -18.19, 18.765], [-4.34, -15.871, 22.808], [-4.332, -15.886, 17.457], [-6.336, -14.727, 21.507], [-6.342, -14.723, 18.713], [-6.323, -12.436, 22.823], [-6.292, -12.383, 17.473], [-8.319, -11.262, 21.554], [-8.305, -11.254, 18.763], [-8.327, -8.976, 22.886], [-8.302, -8.912, 17.539], [-4.308, -11.268, 21.584], [-4.294, -11.268, 18.801], [-4.314, -8.972, 22.899], [-4.289, -8.921, 17.595], [-7.192, -2.319, 13.953], [-3.595, -1.147, 13.948], [0.006, 0.002, 13.977], [-6.002, -5.79, 13.926], [-2.403, -4.613, 13.942], [1.213, -3.47, 13.981], [-4.821, -9.259, 13.93], [-1.218, -8.086, 13.959], [2.407, -6.948, 13.973], [-3.621, -12.727, 13.958], [-0.014, -11.562, 13.978], [3.6, -10.422, 13.965], [-2.398, -16.198, 13.974], [1.205, -15.033, 13.97], [4.804, -13.886, 13.966], [-4.802, -3.467, 12.605], [-1.193, -2.307, 12.614], [-9.614, -1.156, 12.622], [-3.605, -6.939, 12.604], [0.004, -5.78, 12.618], [-8.415, -4.629, 12.616], [-2.408, -10.411, 12.614], [1.198, -9.256, 12.621], [-7.22, -8.104, 12.609], [-1.204, -13.881, 12.621], [2.4, -12.726, 12.618], [-6.019, -11.574, 12.61], [0.005, -17.349, 12.616], [3.61, -16.192, 12.614], [-4.81, -15.04, 12.618], [-5.408, -1.732, 10.486], [-1.8, -0.577, 10.487], [-4.206, -16.774, 10.49], [-4.206, -5.204, 10.482], [-0.598, -4.048, 10.489], [-9.015, -2.892, 10.49], [-3.006, -8.677, 10.485], [0.601, -7.519, 10.49], [-7.816, -6.363, 10.487], [-1.804, -12.147, 10.49], [1.8, -10.989, 10.49], [-6.615, -9.835, 10.485], [-0.601, -15.614, 10.49], [3.004, -14.458, 10.488], [-5.41, -13.306, 10.487], [-6.611, -4.049, 10.502], [-3.0, -2.889, 10.501], [0.606, -1.734, 10.506], [-5.412, -7.52, 10.5], [-1.8, -6.36, 10.502], [1.804, -5.205, 10.505], [-4.21, -10.991, 10.503], [-0.603, -9.832, 10.506], [3.0, -8.678, 10.504], [-3.005, -14.46, 10.507], [0.598, -13.303, 10.506], [4.203, -12.148, 10.503], [-7.812, -0.578, 10.506], [1.805, -16.771, 10.504], [5.411, -15.616, 10.504], [-7.213, -2.314, 8.376], [-3.606, -1.157, 8.376], [0.0, 0.0, 8.376], [-6.011, -5.784, 8.376], [-2.404, -4.627, 8.376], [1.202, -3.47, 8.376], [-4.809, -9.254, 8.376], [-1.202, -8.097, 8.376], [2.404, -6.941, 8.376], [-3.606, -12.724, 8.376], [0.0, -11.568, 8.376], [3.606, -10.411, 8.376], [-2.404, -16.195, 8.376], [1.202, -15.038, 8.376], [4.809, -13.881, 8.376], [-4.809, -3.47, 7.028], [-1.202, -2.314, 7.028], [-9.617, -1.157, 7.028], [-3.606, -6.941, 7.028], [0.0, -5.784, 7.028], [-8.415, -4.627, 7.028], [-2.404, -10.411, 7.028], [1.202, -9.254, 7.028], [-7.213, -8.097, 7.028], [-1.202, -13.881, 7.028], [2.404, -12.724, 7.028], [-6.011, -11.568, 7.028], [0.0, -17.351, 7.028], [3.606, -16.195, 7.028], [-4.809, -15.038, 7.028]]}}, {"contact_thickness": "1 layer", "contact_strains": [-0.0033, -0.041], "area_A2": 194.68, "weight": 0.354, "values": {"electron_barrier_eV": 0.788, "hole_barrier_eV": 1.624, "work_function_of_slab_underside_eV": 4.858, "vacuum_level_change_on_adding_sheet_eV": -0.002, "rigid_work_of_separation_J_per_m2": 0.242, "spacing_between_outer_planes_A": 3.549}, "largest_force_eV_per_A": 0.024, "structure_from_learned_potential": {"cell_A": [[-2.004, 10.411, 0.0], [-18.032, -3.47, 0.0], [0.0, 0.0, 30.153]], "symbols": ["In", "In", "Se", "Se", "In", "In", "Se", "Se", "In", "In", "Se", "Se", "In", "In", "Se", "Se", "In", "In", "Se", "Se", "In", "In", "Se", "Se", "In", "In", "Se", "Se", "In", "In", "Se", "Se", "In", "In", "Se", "Se", "In", "In", "Se", "Se", "In", "In", "Se", "Se", "In", "In", "Se", "Se", "In", "In", "Se", "Se", "In", "In", "Se", "Se", "Te", "Te", "Te", "Te", "Te", "Te", "Te", "Te", "Te", "Te", "Te", "Te", "Te", "Te", "Te", "Zr", "Zr", "Zr", "Zr", "Zr", "Zr", "Zr", "Zr", "Zr", "Zr", "Zr", "Zr", "Zr", "Zr", "Zr", "Si", "Si", "Si", "Si", "Si", "Si", "Si", "Si", "Si", "Si", "Si", "Si", "Si", "Si", "Si", "Si", "Si", "Si", "Si", "Si", "Si", "Si", "Si", "Si", "Si", "Si", "Si", "Si", "Si", "Si", "Zr", "Zr", "Zr", "Zr", "Zr", "Zr", "Zr", "Zr", "Zr", "Zr", "Zr", "Zr", "Zr", "Zr", "Zr", "Te", "Te", "Te", "Te", "Te", "Te", "Te", "Te", "Te", "Te", "Te", "Te", "Te", "Te", "Te"], "positions_A": [[-34.122, 5.307, 21.849], [-34.123, 5.286, 19.048], [-34.113, 7.613, 23.153], [-34.096, 7.613, 17.789], [-36.118, 8.774, 21.874], [-36.1, 8.765, 19.083], [-36.128, 11.1, 23.138], [-36.145, 11.085, 17.816], [-30.114, 5.307, 21.834], [-30.118, 5.281, 19.03], [-30.096, 7.611, 23.139], [-30.096, 7.597, 17.753], [-32.106, 8.768, 21.869], [-32.083, 8.741, 19.075], [-32.114, 11.093, 23.134], [-32.109, 11.053, 17.795], [-34.119, 12.252, 21.85], [-34.115, 12.234, 19.053], [-34.118, 14.566, 23.134], [-34.132, 14.535, 17.753], [-26.113, 5.312, 21.817], [-26.126, 5.312, 19.011], [-26.1, 7.618, 23.117], [-26.099, 7.619, 17.712], [-28.106, 8.769, 21.832], [-28.09, 8.754, 19.031], [-28.107, 11.084, 23.119], [-28.097, 11.075, 17.762], [-30.111, 12.248, 21.843], [-30.099, 12.232, 19.047], [-30.111, 14.565, 23.118], [-30.126, 14.532, 17.741], [-22.115, 5.32, 21.831], [-22.137, 5.339, 19.027], [-22.108, 7.629, 23.121], [-22.105, 7.643, 17.715], [-24.107, 8.775, 21.818], [-24.107, 8.784, 19.011], [-24.11, 11.085, 23.114], [-24.088, 11.116, 17.755], [-26.11, 12.251, 21.833], [-26.101, 12.259, 19.035], [-26.118, 14.567, 23.113], [-26.126, 14.566, 17.736], [-18.103, 5.32, 21.865], [-18.115, 5.327, 19.071], [-18.102, 7.636, 23.138], [-18.102, 7.625, 17.754], [-20.103, 8.779, 21.83], [-20.11, 8.782, 19.026], [-20.104, 11.087, 23.133], [-20.076, 11.12, 17.783], [-22.102, 12.251, 21.848], [-22.095, 12.268, 19.052], [-22.121, 14.57, 23.127], [-22.122, 14.59, 17.781], [-15.75, 4.165, 14.134], [-12.157, 4.872, 14.146], [-8.553, 5.56, 14.181], [-4.938, 6.237, 14.191], [-1.323, 6.925, 14.161], [-15.106, 0.692, 14.159], [-11.494, 1.397, 14.181], [-7.88, 2.084, 14.193], [-4.272, 2.762, 14.174], [-0.673, 3.452, 14.154], [-14.416, -2.776, 14.184], [-10.806, -2.07, 14.174], [-7.208, -1.382, 14.18], [-3.608, -0.703, 14.19], [0.001, -0.012, 14.192], [-13.62, 2.772, 12.726], [-10.014, 3.47, 12.737], [-6.411, 4.162, 12.741], [-2.807, 4.85, 12.733], [-17.23, 2.074, 12.723], [-12.953, -0.692, 12.736], [-9.346, 0.008, 12.735], [-5.743, 0.691, 12.736], [-2.138, 1.371, 12.732], [-16.562, -1.402, 12.734], [-14.287, 6.258, 12.726], [-10.68, 6.948, 12.728], [-7.077, 7.63, 12.737], [-3.472, 8.32, 12.741], [-17.897, 5.553, 12.734], [-13.957, 4.513, 10.576], [-10.35, 5.206, 10.579], [-6.745, 5.897, 10.581], [-3.14, 6.59, 10.58], [-17.565, 3.816, 10.576], [-13.289, 1.039, 10.576], [-9.682, 1.737, 10.579], [-6.077, 2.428, 10.582], [-2.472, 3.116, 10.579], [-16.898, 0.34, 10.576], [-12.621, -2.425, 10.576], [-9.014, -1.731, 10.578], [-5.409, -1.044, 10.581], [-1.804, -0.355, 10.58], [-16.229, -3.127, 10.577], [-15.426, 2.429, 10.595], [-11.818, 3.126, 10.598], [-8.213, 3.819, 10.602], [-4.609, 4.51, 10.601], [-1.003, 5.202, 10.597], [-14.759, -1.042, 10.6], [-11.15, -0.343, 10.6], [-7.544, 0.35, 10.6], [-3.941, 1.038, 10.6], [-0.335, 1.73, 10.599], [-16.093, 5.902, 10.598], [-12.485, 6.599, 10.596], [-8.88, 7.29, 10.599], [-5.276, 7.979, 10.602], [-1.67, 8.673, 10.601], [-15.761, 4.164, 8.45], [-12.155, 4.858, 8.45], [-8.548, 5.552, 8.45], [-4.942, 6.246, 8.45], [-1.336, 6.941, 8.45], [-15.094, 0.694, 8.45], [-11.487, 1.388, 8.45], [-7.881, 2.082, 8.45], [-4.274, 2.776, 8.45], [-0.668, 3.47, 8.45], [-14.426, -2.776, 8.45], [-10.819, -2.082, 8.45], [-7.213, -1.388, 8.45], [-3.606, -0.694, 8.45], [0.0, 0.0, 8.45], [-13.624, 2.776, 7.0], [-10.018, 3.47, 7.0], [-6.411, 4.164, 7.0], [-2.805, 4.858, 7.0], [-17.231, 2.082, 7.0], [-12.956, -0.694, 7.0], [-9.35, 0.0, 7.0], [-5.744, 0.694, 7.0], [-2.137, 1.388, 7.0], [-16.563, -1.388, 7.0], [-14.292, 6.246, 7.0], [-10.686, 6.941, 7.0], [-7.079, 7.635, 7.0], [-3.473, 8.329, 7.0], [-17.898, 5.552, 7.0]]}, "structure_after_dft": {"cell_A": [[-2.004, 10.411, 0.0], [-18.032, -3.47, 0.0], [0.0, 0.0, 30.153]], "symbols": ["In", "In", "Se", "Se", "In", "In", "Se", "Se", "In", "In", "Se", "Se", "In", "In", "Se", "Se", "In", "In", "Se", "Se", "In", "In", "Se", "Se", "In", "In", "Se", "Se", "In", "In", "Se", "Se", "In", "In", "Se", "Se", "In", "In", "Se", "Se", "In", "In", "Se", "Se", "In", "In", "Se", "Se", "In", "In", "Se", "Se", "In", "In", "Se", "Se", "Te", "Te", "Te", "Te", "Te", "Te", "Te", "Te", "Te", "Te", "Te", "Te", "Te", "Te", "Te", "Zr", "Zr", "Zr", "Zr", "Zr", "Zr", "Zr", "Zr", "Zr", "Zr", "Zr", "Zr", "Zr", "Zr", "Zr", "Si", "Si", "Si", "Si", "Si", "Si", "Si", "Si", "Si", "Si", "Si", "Si", "Si", "Si", "Si", "Si", "Si", "Si", "Si", "Si", "Si", "Si", "Si", "Si", "Si", "Si", "Si", "Si", "Si", "Si", "Zr", "Zr", "Zr", "Zr", "Zr", "Zr", "Zr", "Zr", "Zr", "Zr", "Zr", "Zr", "Zr", "Zr", "Zr", "Te", "Te", "Te", "Te", "Te", "Te", "Te", "Te", "Te", "Te", "Te", "Te", "Te", "Te", "Te"], "positions_A": [[-34.118, 5.304, 21.838], [-34.12, 5.287, 19.052], [-34.101, 7.614, 23.126], [-34.099, 7.61, 17.796], [-36.109, 8.778, 21.866], [-36.096, 8.769, 19.089], [-36.136, 11.105, 23.116], [-36.134, 11.084, 17.825], [-30.109, 5.294, 21.79], [-30.115, 5.275, 19.001], [-30.071, 7.601, 23.08], [-30.105, 7.589, 17.726], [-32.093, 8.758, 21.844], [-32.081, 8.735, 19.065], [-32.093, 11.084, 23.098], [-32.127, 11.044, 17.793], [-34.113, 12.244, 21.852], [-34.114, 12.231, 19.073], [-34.105, 14.567, 23.104], [-34.141, 14.523, 17.759], [-26.114, 5.308, 21.733], [-26.126, 5.309, 18.941], [-26.088, 7.611, 23.026], [-26.098, 7.623, 17.655], [-28.096, 8.764, 21.764], [-28.09, 8.753, 18.977], [-28.089, 11.077, 23.041], [-28.106, 11.072, 17.715], [-30.103, 12.236, 21.792], [-30.103, 12.226, 19.008], [-30.095, 14.558, 23.048], [-30.137, 14.52, 17.696], [-22.119, 5.327, 21.763], [-22.13, 5.343, 18.976], [-22.118, 7.633, 23.05], [-22.086, 7.652, 17.682], [-24.103, 8.784, 21.739], [-24.104, 8.791, 18.948], [-24.113, 11.088, 23.035], [-24.076, 11.127, 17.709], [-26.105, 12.254, 21.754], [-26.103, 12.263, 18.968], [-26.123, 14.566, 23.027], [-26.117, 14.572, 17.678], [-18.107, 5.324, 21.837], [-18.111, 5.33, 19.056], [-18.108, 7.64, 23.104], [-18.094, 7.631, 17.754], [-20.102, 8.79, 21.801], [-20.103, 8.792, 19.014], [-20.111, 11.097, 23.092], [-20.062, 11.128, 17.777], [-22.1, 12.266, 21.801], [-22.092, 12.277, 19.021], [-22.135, 14.579, 23.073], [-22.107, 14.596, 17.752], [-15.754, 4.166, 14.149], [-12.156, 4.873, 14.16], [-8.551, 5.563, 14.192], [-4.935, 6.24, 14.202], [-1.323, 6.928, 14.172], [-15.108, 0.694, 14.177], [-11.499, 1.4, 14.2], [-7.883, 2.087, 14.208], [-4.276, 2.765, 14.186], [-0.677, 3.457, 14.169], [-14.417, -2.775, 14.202], [-10.809, -2.07, 14.194], [-7.208, -1.38, 14.194], [-3.608, -0.699, 14.203], [0.001, -0.011, 14.212], [-13.623, 2.775, 12.752], [-10.016, 3.473, 12.763], [-6.412, 4.165, 12.767], [-2.807, 4.853, 12.757], [-17.231, 2.076, 12.748], [-12.955, -0.691, 12.765], [-9.348, 0.009, 12.765], [-5.744, 0.694, 12.762], [-2.139, 1.376, 12.76], [-16.564, -1.398, 12.762], [-14.289, 6.259, 12.753], [-10.682, 6.951, 12.756], [-7.077, 7.635, 12.764], [-3.473, 8.325, 12.767], [-17.898, 5.556, 12.76], [-13.957, 4.514, 10.598], [-10.35, 5.208, 10.601], [-6.745, 5.899, 10.603], [-3.139, 6.593, 10.602], [-17.564, 3.818, 10.598], [-13.29, 1.04, 10.599], [-9.684, 1.738, 10.602], [-6.078, 2.43, 10.603], [-2.472, 3.119, 10.6], [-16.897, 0.342, 10.598], [-12.622, -2.424, 10.599], [-9.015, -1.73, 10.601], [-5.409, -1.041, 10.602], [-1.803, -0.351, 10.601], [-16.229, -3.124, 10.6], [-15.427, 2.428, 10.624], [-11.819, 3.125, 10.627], [-8.214, 3.818, 10.63], [-4.61, 4.51, 10.629], [-1.003, 5.203, 10.625], [-14.759, -1.042, 10.63], [-11.152, -0.344, 10.631], [-7.547, 0.349, 10.63], [-3.941, 1.039, 10.629], [-0.335, 1.732, 10.629], [-16.094, 5.901, 10.627], [-12.486, 6.597, 10.626], [-8.88, 7.29, 10.628], [-5.275, 7.981, 10.631], [-1.67, 8.674, 10.63], [-15.761, 4.164, 8.469], [-12.155, 4.858, 8.469], [-8.548, 5.552, 8.469], [-4.942, 6.246, 8.469], [-1.336, 6.941, 8.469], [-15.094, 0.694, 8.469], [-11.487, 1.388, 8.469], [-7.881, 2.082, 8.469], [-4.274, 2.776, 8.469], [-0.668, 3.47, 8.469], [-14.426, -2.776, 8.469], [-10.819, -2.082, 8.469], [-7.213, -1.388, 8.469], [-3.606, -0.694, 8.469], [0.0, 0.0, 8.469], [-13.624, 2.776, 7.038], [-10.018, 3.47, 7.038], [-6.411, 4.164, 7.038], [-2.805, 4.858, 7.038], [-17.231, 2.082, 7.038], [-12.956, -0.694, 7.038], [-9.35, 0.0, 7.038], [-5.744, 0.694, 7.038], [-2.137, 1.388, 7.038], [-16.563, -1.388, 7.038], [-14.292, 6.246, 7.038], [-10.686, 6.941, 7.038], [-7.079, 7.635, 7.038], [-3.473, 8.329, 7.038], [-17.898, 5.552, 7.038]]}}], "run_times": ["starting structure from the learned potential PET-MAD, 2 runs (146 to 150 atoms): 73 to 76 s each on 16 vCPUs (AMD EPYC).", "r²SCAN+rVV10 relaxation in our DFT code, 2 runs (146 to 150 atoms): 1,378 to 1,772 s each on 60 vCPUs (AMD EPYC).", "r²SCAN+rVV10 single point in our DFT code, 2 runs (146 to 150 atoms): 280 to 307 s each on 60 vCPUs (AMD EPYC).", "r²SCAN+rVV10 single points on the whole and its two parts in our DFT code, 2 runs (146 to 150 atoms): 321 to 343 s each on 60 vCPUs (AMD EPYC)."]}